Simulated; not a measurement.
{"formula": "Ba8AgSn2", "space_group": "C2/m", "property": "orbital make-up of the electronic states", "method": {"name": "r²SCAN, with Löwdin's projections of the states", "program": "our DFT code", "known_error": "In our tests on 61 crystals, our DFT code and VASP agreed within 0.05 eV on a centre and 1 point on a share nine times in ten, but another choice of orbitals often changes a share by 10 to 60% of itself, and typically moves a centre by 0.1 eV, or by 0.3 for an early metal's d and 0.7 for a metal's p."}, "notes": ["Our DFT code projects the states on free atoms' orbitals, made orthogonal by Löwdin's method, and our own script averages over energy, so counts and shares are approximate.", "A shell's centre is the mean energy of the middle 80% of its filled states, over all its element's atoms, and its marks are the means around their 10% and 90% points. Its count includes its share of the bonds, so a formally empty shell has one too.", "Energies are from the Fermi level, and states are counted down to −12 eV, or −17 for Ba 5p, Sn 5s and Sn 5p. A shell may have gaps between its marks, so its centre is a mean and needn't be a level. Weight in a distant band can pull a mark far out, and the centre too.", "Densities of states are of both spins, and are converged to about 5%, except beside narrow peaks and in dips. Those at the Fermi level are averaged over about 0.1 eV, so beside a steep edge they take in its tail.", "The rest of the states lies in shells that aren't named, such as most elements' outer s, or in no orbital, as between the atoms. Most metals' empty p shells aren't projected on, so their neighbours' counts and shares take in part of that weight.", "The empty d shell of Ba is projected on for the shares, and not for the counts.", "The d shell of Ba is wide enough to take in part of the neighbours' states, so its weight at the Fermi level can be too high.", "These states are calculated without spin–orbit coupling, which would split Ba 5p and Sn 5p."], "caution": "The crystal's structure or ground state is in some doubt; see the notes after the results.", "values": {"filled_shells": {"Ba 5p": {"electrons_per_atom": 6.0, "centre_eV": -14.61, "lower_mark_eV": -14.9, "upper_mark_eV": -14.3}, "Ag 4d": {"electrons_per_atom": 9.9, "centre_eV": -4.65, "lower_mark_eV": -4.7, "upper_mark_eV": -4.6}, "Sn 5s": {"electrons_per_atom": 1.8, "centre_eV": -6.72, "lower_mark_eV": -6.9, "upper_mark_eV": -6.1}, "Sn 5p": {"electrons_per_atom": 4.4, "centre_eV": -1.38, "lower_mark_eV": -2.1, "upper_mark_eV": -0.7}}, "states_at_the_fermi_level_per_eV_per_atom": 0.36, "mean_states_per_eV_per_atom_in_ranges_from_the_fermi_level": {"−1.5 to 0 eV": 0.8, "−0.3 to 0 eV": 0.52, "0 to 0.3 eV": 0.54, "0 to 1.5 eV": 1.27}, "shares_at_the_fermi_level_percent": {"Ba 5d": 75, "Sn 5p": 7, "Ag 4d": 1, "Sn 5s": 1, "the rest": 17}, "states_at_the_fermi_level_per_eV_per_atom_of_its_element": {"Ba 5d": 0.37, "Ag 4d": 0.021, "Sn 5s": 0.01, "Sn 5p": 0.14}}, "structure": {"cell": {"a": 22.068, "b": 5.831, "c": 8.17, "beta": 103.7}, "sites": [["Ba", "4i", 0.0928, 0, 0.4375], ["Ba", "4i", 0.1606, 0, 0.9625], ["Ba", "4i", 0.2888, 0, 0.6906], ["Ba", "4i", 0.4649, 0, 0.202], ["Ag", "2a", 0, 0, 0], ["Sn", "4i", 0.3089, 0, 0.2757]], "relaxed_in": "r²SCAN", "starting_structure": "a calculated one from the Alexandria database"}, "ground_state": {"method": "r²SCAN", "program": "our DFT code", "energy_above_hull_meV_per_atom": 38, "magnetic_order": "antiferromagnetic"}, "notes_on_the_results": {"notes": ["Within 1.5 eV of the Fermi level the density of states, per eV and atom and averaged over about 0.1 eV, is highest (1.69) at +1.25 eV. Within 1.5 eV of the Fermi level it is lowest (0.36) at +0.05 eV.", "The remaining notes are on the crystal's structure and ground state.", "Only some starts reach its moments, and DFT often gives such a metal moments that the real one lacks, so this one's may not be real.", "In its magnetic order, a distortion shifts atoms by up to 0.02 Å, which is averaged out in the structure that is given."]}, "run_times": {"this_property": ["Our DFT code, r²SCAN single point with density of states, with its SCF unconverged, 2 runs (22 atoms, 80 k-points, 324-point k-mesh for the density of states, spin-polarised): 12 min each on 16 vCPUs (AMD EPYC).", "Our DFT code, r²SCAN single point with density of states, 2 runs (22 atoms, 80 k-points, 324-point k-mesh for the density of states, spin-polarised): 11 to 12 min each on 32 vCPUs (AMD EPYC).", "Together these used 19 vCPU-hours.", "Of these, the runs added for the analysis of the shells (methods run: r²SCAN) used 8.9 vCPU-hours.", "Of these, the runs added for the analysis of the Fermi level (methods run: r²SCAN) used 9.8 vCPU-hours.", "A calculation may also rest on runs that weren't added for it."]}}